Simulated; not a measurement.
{"material": "amorphous Ta₂Zr₂O₉ on Ge₇Sn", "family": "amorphous insulators on silicon, germanium and other cubic channels", "design": {"channel": "Ge7Sn", "host": "Ta", "guest": "Zr", "share": 0.5, "nitrogen": 0}, "what": "one periodic stack of amorphous Ta₂Zr₂O₉ and Ge₇Sn(001), with two interfaces", "formula": "Sn12Ta20Zr20Ge76O106", "method": "A stack is periodic, with two abrupt interfaces on Ge₇Sn(001), and has no native oxide, interlayer, hydrogen or fixed charge. The insulator has just enough extra anions to take the electrons of the faces' cut bonds. The channel is an unstrained, ordered cell of eight atoms, and not a random alloy. The insulator was melted and quenched between the faces by the learned potential PET-MAD, with every mass set to 25 u, under restraints that keep the channel whole, its back bonds free of anions, the anions apart and the film unpolarised. Then r²SCAN relaxed it for up to about eight steps at one k-point, with the channel's inner planes held, and lined up the two sides by the potentials at their atoms. The insulator's edges are medians over 6 cells of the glass alone, which PET-MAD quenched and r²SCAN relaxed. They are from PBE0 with 1/ε∞ of exact exchange, in one snapshot of PET-MAD's zero-point and 300 K vibrations. The channel's edges are HSE06's at r²SCAN's lattice, with the valence edge raised as spin–orbit coupling raises r²SCAN's. The code is our DFT code, but for the channel's lattice and spin–orbit shift and the glass's ε∞, which are VASP's.", "check_against_measurements": {"summary": "This method failed its check, against internal photoemission from one group on 12 channels and photoemission from seven groups on silicon. Between channels, a change in the insulator's conduction edge over the channel's valence edge was 0.68 eV off (root mean square), where 0.5 was allowed and predicting no change gives 0.70. A change of insulator was 0.69 eV off for electrons, against 0.64, and 0.87 for holes, against 0.92. Without silica, both were about twice as far off as predicting no change. Against internal photoemission, the conduction edges of insulators other than silica lay 0.5 eV too low on silicon, on average, and 0.5 eV too high on germanium. Barriers for holes were 0.7 eV too high on average, and Al₂O₃'s and HfO₂'s on silicon 0.9 to 2.3 eV too high. Nine of the alloy channels weren't compared, SiGe among them. The channel's gap, which the barrier for electrons subtracts, is unchecked, as are the density, the permittivity and the bonds.", "properties": {}}, "caveats": ["The potential feels no long-range field, and it sets where the ions near the interface end up, and so the interface's dipole. Melting eight pairs again in r²SCAN moved their mean barriers by up to 0.7 eV, and the standard errors leave that out.", "A stack has a gap if r²SCAN gives it over 0.3 eV at its one k-point. The others are averaged in, and the mean is unsound if they are the majority.", "By our own rule, a cell is partly crystallised if its cations' strongest Bragg peak is over half a perfect crystal's. Glassy ones have 0.15 to 0.4 of it, and some lie between.", "The hybrid's gaps of these glasses can miss those of real films by about 2 eV either way. Silica's is 9.9 eV against a measured 8.9 (Afanas'ev and Stesmans, 2000)."], "caution": "Some of these results are doubtful; see the notes after them.", "this_stack": {"electron_barrier_ev": 2.494, "hole_barrier_ev": 3.039, "r2scan_gap_at_one_k_point_ev": 0.536}, "mean_of_all_stacks": {"electron_barrier_ev": 2.338, "hole_barrier_ev": 3.195, "percent_with_a_gap": 90.0}, "partly_crystallised": false, "strongest_bragg_peak_of_the_cations": 0.208, "mean_atom_of_the_channel_faces": {"bonds_to_insulator_anions": 2.062, "bonds_to_insulator_cations": 0.0, "bonds_along_the_face": 0.0, "share_with_under_four_bonds": 0.0}, "largest_force_left_ev_angstrom": 0.138, "quench_ps": 13.8, "structure_from_learned_potential": {"lattice_angstrom": [[11.592, 0.0, 0.0], [0.0, 11.592, 0.0], [0.0, 0.0, 32.698]], "sites_fractional": [["Ge", 0.0352, 0.0342, 0.4435], ["Ge", 0.2411, 0.22, 0.48], ["Ge", 0.0342, 0.5266, 0.4542], ["Ge", 0.2129, 0.763, 0.4483], ["Ge", 0.5698, 0.0196, 0.4557], ["Ge", 0.7261, 0.2589, 0.4392], ["Ge", 0.5355, 0.5146, 0.4494], ["Ge", 0.7338, 0.7295, 0.4426], ["Ge", 0.1428, 0.3713, 0.4072], ["Sn", 0.3754, 0.1246, 0.4161], ["Ge", 0.1239, 0.8876, 0.396], ["Sn", 0.3736, 0.6351, 0.4094], ["Ge", 0.6174, 0.3866, 0.3948], ["Sn", 0.8828, 0.1436, 0.3994], ["Ge", 0.6347, 0.8812, 0.3999], ["Sn", 0.8854, 0.6152, 0.4004], ["Ge", 0.0151, 0.2699, 0.355], ["Ge", 0.2566, 0.0061, 0.3567], ["Ge", 0.003, 0.756, 0.3543], ["Ge", 0.2497, 0.5013, 0.3586], ["Ge", 0.4937, 0.2498, 0.3578], ["Ge", 0.7558, 0.0016, 0.355], ["Ge", 0.5036, 0.7567, 0.3577], ["Ge", 0.75, 0.4985, 0.3528], ["Ge", 0.125, 0.125, 0.3117], ["Ge", 0.375, 0.375, 0.3117], ["Ge", 0.125, 0.625, 0.3117], ["Ge", 0.375, 0.875, 0.3117], ["Ge", 0.625, 0.125, 0.3117], ["Ge", 0.875, 0.375, 0.3117], ["Ge", 0.625, 0.625, 0.3117], ["Ge", 0.875, 0.875, 0.3117], ["Ge", 0.0041, 0.9959, 0.2688], ["Ge", 0.2459, 0.2541, 0.2688], ["Ge", 0.0041, 0.4959, 0.2688], ["Ge", 0.2459, 0.7541, 0.2688], ["Ge", 0.5041, 0.9959, 0.2688], ["Ge", 0.7459, 0.2541, 0.2688], ["Ge", 0.5041, 0.4959, 0.2688], ["Ge", 0.7459, 0.7541, 0.2688], ["Ge", 0.125, 0.375, 0.223], ["Sn", 0.375, 0.125, 0.223], ["Ge", 0.125, 0.875, 0.223], ["Sn", 0.375, 0.625, 0.223], ["Ge", 0.625, 0.375, 0.223], ["Sn", 0.875, 0.125, 0.223], ["Ge", 0.625, 0.875, 0.223], ["Sn", 0.875, 0.625, 0.223], ["Ge", 0.0041, 0.2541, 0.1773], ["Ge", 0.2459, 0.9959, 0.1773], ["Ge", 0.0041, 0.7541, 0.1773], ["Ge", 0.2459, 0.4959, 0.1773], ["Ge", 0.5041, 0.2541, 0.1773], ["Ge", 0.7459, 0.9959, 0.1773], ["Ge", 0.5041, 0.7541, 0.1773], ["Ge", 0.7459, 0.4959, 0.1773], ["Ge", 0.125, 0.125, 0.1344], ["Ge", 0.375, 0.375, 0.1344], ["Ge", 0.125, 0.625, 0.1344], ["Ge", 0.375, 0.875, 0.1344], ["Ge", 0.625, 0.125, 0.1344], ["Ge", 0.875, 0.375, 0.1344], ["Ge", 0.625, 0.625, 0.1344], ["Ge", 0.875, 0.875, 0.1344], ["Ge", 0.9979, 0.0009, 0.0927], ["Ge", 0.2525, 0.252, 0.0896], ["Ge", 0.0132, 0.4881, 0.089], ["Ge", 0.242, 0.7577, 0.0903], ["Ge", 0.509, 0.9912, 0.0898], ["Ge", 0.7425, 0.2577, 0.0912], ["Ge", 0.4938, 0.5059, 0.0937], ["Ge", 0.7516, 0.7466, 0.0929], ["Ge", 0.1426, 0.3769, 0.04], ["Sn", 0.3816, 0.1203, 0.0434], ["Ge", 0.1163, 0.8804, 0.0478], ["Sn", 0.3768, 0.6363, 0.0437], ["Ge", 0.6118, 0.3826, 0.0517], ["Sn", 0.8742, 0.1312, 0.0455], ["Ge", 0.6327, 0.8626, 0.0471], ["Sn", 0.8771, 0.6163, 0.0463], ["Ge", 0.0311, 0.2309, 0.0003], ["Ge", 0.2182, 0.0168, 0.0033], ["Ge", 0.9849, 0.7683, 0.0032], ["Ge", 0.2986, 0.4801, 0.993], ["Ge", 0.498, 0.2738, 0.0017], ["Ge", 0.7776, 0.9617, 0.0051], ["Ge", 0.5283, 0.7397, 0.9964], ["Ge", 0.7092, 0.5178, 0.0065], ["O", 0.3327, 0.1214, 0.7533], ["O", 0.9593, 0.2776, 0.956], ["O", 0.6327, 0.6276, 0.4627], ["O", 0.3547, 0.2383, 0.5195], ["O", 0.719, 0.8915, 0.7332], ["Ta", 0.3876, 0.3282, 0.5675], ["O", 0.8062, 0.7157, 0.7857], ["Zr", 0.8785, 0.1592, 0.5826], ["O", 0.0958, 0.9606, 0.8179], ["O", 0.1583, 0.9718, 0.5711], ["Zr", 0.8493, 0.8983, 0.6914], ["O", 0.9469, 0.5265, 0.6804], ["Zr", 0.2271, 0.2628, 0.7492], ["O", 0.73, 0.4735, 0.6309], ["O", 0.4867, 0.0505, 0.9215], ["O", 0.7461, 0.5316, 0.5407], ["O", 0.0362, 0.6896, 0.9606], ["Ta", 0.8417, 0.589, 0.6455], ["O", 0.3974, 0.3697, 0.9787], ["O", 0.95, 0.4869, 0.9238], ["O", 0.9189, 0.0597, 0.7092], ["O", 0.7799, 0.2081, 0.9064], ["O", 0.9821, 0.1274, 0.8697], ["O", 0.2827, 0.7632, 0.8949], ["Zr", 0.156, 0.8161, 0.8514], ["Zr", 0.727, 0.2256, 0.7617], ["Ta", 0.0122, 0.6339, 0.9059], ["Ta", 0.6347, 0.11, 0.9253], ["Zr", 0.0827, 0.4073, 0.5459], ["Ta", 0.7793, 0.8801, 0.786], ["O", 0.9393, 0.0235, 0.548], ["O", 0.8091, 0.2445, 0.6385], ["O", 0.4624, 0.9474, 0.7775], ["O", 0.5975, 0.1455, 0.6356], ["O", 0.3573, 0.5598, 0.7394], ["O", 0.9776, 0.2911, 0.5659], ["O", 0.4802, 0.9683, 0.5899], ["Zr", 0.4823, 0.1976, 0.6845], ["Ta", 0.8274, 0.1083, 0.8447], ["O", 0.726, 0.0356, 0.5701], ["O", 0.0318, 0.8757, 0.6704], ["O", 0.2729, 0.9406, 0.9627], ["O", 0.8487, 0.9507, 0.8367], ["O", 0.1413, 0.1655, 0.7997], ["O", 0.086, 0.7162, 0.8037], ["O", 0.5911, 0.2334, 0.9612], ["O", 0.7713, 0.4269, 0.8781], ["O", 0.1234, 0.1209, 0.9813], ["O", 0.128, 0.6446, 0.4646], ["O", 0.7485, 0.2818, 0.565], ["Ta", 0.4569, 0.656, 0.7139], ["Zr", 0.2281, 0.2828, 0.6416], ["O", 0.2264, 0.9756, 0.8781], ["Ta", 0.6608, 0.4032, 0.8373], ["Zr", 0.7958, 0.922, 0.5259], ["Ta", 0.6286, 0.9934, 0.6161], ["O", 0.7792, 0.7939, 0.5644], ["O", 0.477, 0.6342, 0.8835], ["O", 0.326, 0.2766, 0.6963], ["O", 0.834, 0.2855, 0.7217], ["Ta", 0.6689, 0.3213, 0.6235], ["O", 0.4826, 0.8111, 0.9529], ["Ta", 0.8433, 0.36, 0.9265], ["Zr", 0.376, 0.9052, 0.9164], ["O", 0.7388, 0.2538, 0.8264], ["Ta", 0.3232, 0.5925, 0.8897], ["O", 0.532, 0.3425, 0.8619], ["O", 0.5788, 0.8566, 0.6449], ["O", 0.1336, 0.0922, 0.4842], ["O", 0.1864, 0.9455, 0.7341], ["O", 0.9846, 0.1111, 0.6291], ["Zr", 0.0328, 0.0442, 0.7602], ["Zr", 0.5082, 0.7205, 0.8296], ["O", 0.2599, 0.464, 0.65], ["O", 0.6268, 0.1626, 0.4628], ["O", 0.5415, 0.4322, 0.4964], ["O", 0.5601, 0.3539, 0.5738], ["O", 0.2961, 0.5556, 0.9458], ["O", 0.5348, 0.6955, 0.7691], ["Zr", 0.6858, 0.5772, 0.7641], ["O", 0.1557, 0.337, 0.4975], ["Zr", 0.8713, 0.6655, 0.5398], ["Ta", 0.1352, 0.0951, 0.8517], ["O", 0.1465, 0.5935, 0.8813], ["O", 0.9301, 0.896, 0.7588], ["Zr", 0.2088, 0.5776, 0.7797], ["O", 0.6223, 0.6229, 0.9815], ["Ta", 0.0791, 0.921, 0.5244], ["O", 0.7729, 0.9785, 0.6474], ["O", 0.3352, 0.7308, 0.586], ["O", 0.2083, 0.1156, 0.6509], ["Zr", 0.1722, 0.7937, 0.6943], ["Zr", 0.4149, 0.8417, 0.6245], ["Ta", 0.2749, 0.5934, 0.6078], ["O", 0.2003, 0.8545, 0.4923], ["O", 0.6068, 0.5814, 0.71], ["O", 0.7507, 0.4193, 0.9669], ["O", 0.0266, 0.7937, 0.8869], ["O", 0.4124, 0.6687, 0.6578], ["O", 0.9603, 0.942, 0.4785], ["O", 0.2489, 0.2077, 0.8714], ["O", 0.981, 0.5189, 0.5069], ["O", 0.3746, 0.4881, 0.5764], ["Zr", 0.1226, 0.5075, 0.6865], ["Zr", 0.9457, 0.2167, 0.6829], ["O", 0.7674, 0.3432, 0.4827], ["O", 0.1329, 0.6505, 0.7299], ["O", 0.3959, 0.2489, 0.6166], ["O", 0.1671, 0.6587, 0.6518], ["O", 0.1499, 0.5495, 0.576], ["O", 0.0692, 0.5002, 0.8054], ["Ta", 0.6799, 0.395, 0.5279], ["O", 0.6865, 0.0494, 0.7936], ["O", 0.85, 0.5132, 0.7749], ["O", 0.6273, 0.567, 0.8255], ["O", 0.8818, 0.8677, 0.9831], ["O", 0.006, 0.7886, 0.5402], ["O", 0.6658, 0.0565, 0.8696], ["O", 0.8935, 0.1351, 0.7912], ["O", 0.2177, 0.3236, 0.5799], ["O", 0.905, 0.6167, 0.8593], ["O", 0.6408, 0.8429, 0.8212], ["O", 0.8108, 0.7613, 0.4884], ["Ta", 0.3726, 0.2891, 0.8474], ["O", 0.0722, 0.3388, 0.6645], ["O", 0.355, 0.7982, 0.7222], ["O", 0.2573, 0.8837, 0.6499], ["O", 0.0841, 0.1883, 0.7258], ["O", 0.4608, 0.8853, 0.8573], ["O", 0.1732, 0.431, 0.7393], ["O", 0.9174, 0.6096, 0.597], ["Ta", 0.5452, 0.003, 0.824], ["Ta", 0.9493, 0.6092, 0.8052], ["O", 0.655, 0.3957, 0.7769], ["O", 0.3209, 0.6558, 0.8239], ["O", 0.6506, 0.9498, 0.4941], ["O", 0.3258, 0.3354, 0.7973], ["O", 0.4328, 0.0203, 0.6864], ["O", 0.585, 0.1886, 0.7316], ["O", 0.3299, 0.4352, 0.872], ["Ta", 0.3566, 0.9736, 0.7336], ["O", 0.7079, 0.0072, 0.9593], ["Zr", 0.1183, 0.9921, 0.6298], ["O", 0.4593, 0.1395, 0.8343], ["O", 0.8149, 0.7289, 0.6704], ["O", 0.5682, 0.3443, 0.6659]]}, "structure_after_r2scan": {"lattice_angstrom": [[11.592, 0.0, 0.0], [0.0, 11.592, 0.0], [0.0, 0.0, 32.698]], "sites_fractional": [["Ge", 0.0321, 0.0169, 0.4412], ["Ge", 0.2462, 0.1888, 0.4814], ["Ge", 0.0395, 0.5044, 0.4486], ["Ge", 0.2095, 0.7489, 0.445], ["Ge", 0.5672, 0.009, 0.4495], ["Ge", 0.7243, 0.2497, 0.435], ["Ge", 0.5344, 0.5058, 0.446], ["Ge", 0.7321, 0.7182, 0.4393], ["Ge", 0.1584, 0.3555, 0.4039], ["Sn", 0.3713, 0.1182, 0.4146], ["Ge", 0.1247, 0.8779, 0.394], ["Sn", 0.3732, 0.6274, 0.408], ["Ge", 0.6202, 0.3828, 0.3924], ["Sn", 0.8881, 0.1396, 0.399], ["Ge", 0.638, 0.8729, 0.3969], ["Sn", 0.8867, 0.605, 0.4002], ["Ge", 0.0168, 0.2699, 0.3538], ["Ge", 0.2537, 0.0023, 0.3555], ["Ge", 0.9989, 0.7506, 0.3535], ["Ge", 0.2471, 0.4991, 0.3564], ["Ge", 0.4917, 0.2471, 0.3571], ["Ge", 0.7566, 0.0006, 0.3542], ["Ge", 0.502, 0.7529, 0.3564], ["Ge", 0.75, 0.4974, 0.3511], ["Ge", 0.125, 0.125, 0.3117], ["Ge", 0.375, 0.375, 0.3117], ["Ge", 0.125, 0.625, 0.3117], ["Ge", 0.375, 0.875, 0.3117], ["Ge", 0.625, 0.125, 0.3117], ["Ge", 0.875, 0.375, 0.3117], ["Ge", 0.625, 0.625, 0.3117], ["Ge", 0.875, 0.875, 0.3117], ["Ge", 0.0041, 0.9959, 0.2688], ["Ge", 0.2459, 0.2541, 0.2688], ["Ge", 0.0041, 0.4959, 0.2688], ["Ge", 0.2459, 0.7541, 0.2688], ["Ge", 0.5041, 0.9959, 0.2688], ["Ge", 0.7459, 0.2541, 0.2688], ["Ge", 0.5041, 0.4959, 0.2688], ["Ge", 0.7459, 0.7541, 0.2688], ["Ge", 0.125, 0.375, 0.223], ["Sn", 0.375, 0.125, 0.223], ["Ge", 0.125, 0.875, 0.223], ["Sn", 0.375, 0.625, 0.223], ["Ge", 0.625, 0.375, 0.223], ["Sn", 0.875, 0.125, 0.223], ["Ge", 0.625, 0.875, 0.223], ["Sn", 0.875, 0.625, 0.223], ["Ge", 0.0041, 0.2541, 0.1773], ["Ge", 0.2459, 0.9959, 0.1773], ["Ge", 0.0041, 0.7541, 0.1773], ["Ge", 0.2459, 0.4959, 0.1773], ["Ge", 0.5041, 0.2541, 0.1773], ["Ge", 0.7459, 0.9959, 0.1773], ["Ge", 0.5041, 0.7541, 0.1773], ["Ge", 0.7459, 0.4959, 0.1773], ["Ge", 0.125, 0.125, 0.1344], ["Ge", 0.375, 0.375, 0.1344], ["Ge", 0.125, 0.625, 0.1344], ["Ge", 0.375, 0.875, 0.1344], ["Ge", 0.625, 0.125, 0.1344], ["Ge", 0.875, 0.375, 0.1344], ["Ge", 0.625, 0.625, 0.1344], ["Ge", 0.875, 0.875, 0.1344], ["Ge", 0.9977, 0.9992, 0.0924], ["Ge", 0.2518, 0.2519, 0.0895], ["Ge", 0.0117, 0.4887, 0.0891], ["Ge", 0.2417, 0.7569, 0.0902], ["Ge", 0.5081, 0.9909, 0.0902], ["Ge", 0.7432, 0.2566, 0.0915], ["Ge", 0.4949, 0.5041, 0.0936], ["Ge", 0.7509, 0.7462, 0.0927], ["Ge", 0.1375, 0.3728, 0.04], ["Sn", 0.3793, 0.1176, 0.0429], ["Ge", 0.1145, 0.8779, 0.0467], ["Sn", 0.3757, 0.6334, 0.0434], ["Ge", 0.6124, 0.3798, 0.0511], ["Sn", 0.8715, 0.1282, 0.0446], ["Ge", 0.6299, 0.8612, 0.0469], ["Sn", 0.8751, 0.6149, 0.0451], ["Ge", 0.0272, 0.2276, 0.9999], ["Ge", 0.2146, 0.016, 0.0028], ["Ge", 0.9791, 0.7681, 0.0018], ["Ge", 0.2934, 0.474, 0.9956], ["Ge", 0.495, 0.2722, 0.0019], ["Ge", 0.773, 0.9601, 0.0049], ["Ge", 0.5274, 0.7352, 0.9967], ["Ge", 0.707, 0.5153, 0.0058], ["O", 0.3202, 0.1085, 0.7519], ["O", 0.9529, 0.2715, 0.9554], ["O", 0.6217, 0.6266, 0.4587], ["O", 0.3564, 0.2128, 0.5209], ["O", 0.7071, 0.88, 0.7313], ["Ta", 0.382, 0.3094, 0.5676], ["O", 0.7938, 0.7057, 0.7848], ["Zr", 0.8702, 0.1435, 0.5797], ["O", 0.0918, 0.9465, 0.8151], ["O", 0.1496, 0.9554, 0.5688], ["Zr", 0.8393, 0.8834, 0.6904], ["O", 0.9363, 0.5107, 0.6772], ["Zr", 0.2151, 0.2508, 0.7483], ["O", 0.7207, 0.4601, 0.6271], ["O", 0.4801, 0.0407, 0.9199], ["O", 0.7466, 0.5143, 0.5358], ["O", 0.0226, 0.6894, 0.9578], ["Ta", 0.8307, 0.5761, 0.6433], ["O", 0.3915, 0.3655, 0.9795], ["O", 0.9413, 0.4805, 0.9219], ["O", 0.9145, 0.0434, 0.7066], ["O", 0.772, 0.1982, 0.9055], ["O", 0.9736, 0.1136, 0.8679], ["O", 0.2752, 0.7517, 0.8958], ["Zr", 0.1586, 0.8012, 0.8481], ["Zr", 0.7163, 0.2137, 0.7607], ["Ta", 0.0031, 0.6288, 0.9039], ["Ta", 0.627, 0.1044, 0.9247], ["Zr", 0.0806, 0.3833, 0.5408], ["Ta", 0.7658, 0.8705, 0.7847], ["O", 0.9311, 0.0086, 0.5446], ["O", 0.8036, 0.232, 0.6356], ["O", 0.448, 0.9351, 0.778], ["O", 0.5892, 0.1314, 0.6334], ["O", 0.3458, 0.5469, 0.7379], ["O", 0.9711, 0.2703, 0.5604], ["O", 0.4714, 0.9527, 0.5877], ["Zr", 0.4726, 0.1856, 0.6829], ["Ta", 0.8181, 0.0979, 0.8441], ["O", 0.7173, 0.0144, 0.5685], ["O", 0.0231, 0.859, 0.6683], ["O", 0.2652, 0.9403, 0.961], ["O", 0.8363, 0.9406, 0.8351], ["O", 0.1286, 0.1536, 0.7983], ["O", 0.0747, 0.7051, 0.7998], ["O", 0.5804, 0.2288, 0.9593], ["O", 0.763, 0.4146, 0.8767], ["O", 0.1224, 0.1215, 0.9803], ["O", 0.1195, 0.6329, 0.4588], ["O", 0.7384, 0.263, 0.5629], ["Ta", 0.4461, 0.6432, 0.7128], ["Zr", 0.2168, 0.2651, 0.6403], ["O", 0.222, 0.961, 0.8749], ["Ta", 0.6513, 0.392, 0.8366], ["Zr", 0.7925, 0.9066, 0.5224], ["Ta", 0.6203, 0.9786, 0.6144], ["O", 0.7768, 0.7767, 0.5615], ["O", 0.4648, 0.6211, 0.8811], ["O", 0.3138, 0.2624, 0.6948], ["O", 0.8224, 0.2672, 0.7193], ["Ta", 0.6614, 0.307, 0.6216], ["O", 0.4762, 0.8021, 0.9527], ["Ta", 0.8375, 0.3538, 0.9259], ["Zr", 0.3697, 0.896, 0.9166], ["O", 0.7283, 0.241, 0.8252], ["Ta", 0.312, 0.5819, 0.8916], ["O", 0.5211, 0.332, 0.8605], ["O", 0.5698, 0.8384, 0.6417], ["O", 0.1294, 0.0687, 0.4834], ["O", 0.1764, 0.9314, 0.7314], ["O", 0.9754, 0.0955, 0.6263], ["Zr", 0.0234, 0.0301, 0.7587], ["Zr", 0.4959, 0.7109, 0.8283], ["O", 0.2474, 0.4476, 0.6472], ["O", 0.6094, 0.1581, 0.4505], ["O", 0.5407, 0.4211, 0.4925], ["O", 0.5528, 0.3403, 0.5721], ["O", 0.2868, 0.5458, 0.947], ["O", 0.522, 0.6824, 0.7682], ["Zr", 0.6769, 0.566, 0.7631], ["O", 0.1601, 0.3104, 0.4935], ["Zr", 0.8679, 0.6509, 0.5374], ["Ta", 0.1265, 0.0802, 0.8499], ["O", 0.1381, 0.5818, 0.8807], ["O", 0.917, 0.8838, 0.7573], ["Zr", 0.1965, 0.5674, 0.7777], ["O", 0.6216, 0.6201, 0.9802], ["Ta", 0.0767, 0.9052, 0.521], ["O", 0.7623, 0.9653, 0.6467], ["O", 0.3274, 0.7104, 0.5832], ["O", 0.1997, 0.0974, 0.6477], ["Zr", 0.1641, 0.7792, 0.6917], ["Zr", 0.406, 0.8237, 0.6212], ["Ta", 0.2612, 0.5752, 0.6048], ["O", 0.198, 0.8376, 0.4897], ["O", 0.5975, 0.5708, 0.7088], ["O", 0.7442, 0.4141, 0.9657], ["O", 0.0246, 0.7835, 0.8819], ["O", 0.4015, 0.6536, 0.6567], ["O", 0.9558, 0.9241, 0.4755], ["O", 0.2377, 0.1952, 0.8698], ["O", 0.9857, 0.4933, 0.501], ["O", 0.364, 0.4697, 0.5745], ["Zr", 0.1118, 0.4927, 0.6841], ["Zr", 0.9359, 0.2009, 0.6808], ["O", 0.7608, 0.3221, 0.4815], ["O", 0.1231, 0.6363, 0.7267], ["O", 0.3887, 0.2355, 0.6176], ["O", 0.1555, 0.6425, 0.6485], ["O", 0.14, 0.5298, 0.5717], ["O", 0.0588, 0.4899, 0.8038], ["Ta", 0.6738, 0.3796, 0.5254], ["O", 0.6724, 0.0366, 0.7916], ["O", 0.8429, 0.5054, 0.7713], ["O", 0.6175, 0.5549, 0.824], ["O", 0.8759, 0.8671, 0.9818], ["O", 0.0016, 0.7726, 0.5363], ["O", 0.6561, 0.0475, 0.8684], ["O", 0.8818, 0.1219, 0.7896], ["O", 0.2109, 0.3018, 0.5779], ["O", 0.8956, 0.6085, 0.8575], ["O", 0.6285, 0.8316, 0.8194], ["O", 0.8054, 0.7478, 0.4861], ["Ta", 0.3602, 0.2803, 0.8468], ["O", 0.0623, 0.3225, 0.6625], ["O", 0.3453, 0.7861, 0.7203], ["O", 0.2473, 0.8665, 0.6464], ["O", 0.075, 0.1738, 0.7241], ["O", 0.4516, 0.8744, 0.857], ["O", 0.1614, 0.4178, 0.7375], ["O", 0.9087, 0.597, 0.5953], ["Ta", 0.5339, 0.9936, 0.8243], ["Ta", 0.9394, 0.6007, 0.8033], ["O", 0.6491, 0.3846, 0.776], ["O", 0.3027, 0.6587, 0.8223], ["O", 0.6573, 0.9528, 0.4884], ["O", 0.3146, 0.324, 0.7963], ["O", 0.4247, 0.0078, 0.6857], ["O", 0.5744, 0.1779, 0.7302], ["O", 0.3175, 0.4265, 0.8707], ["Ta", 0.347, 0.961, 0.7328], ["O", 0.6986, 0.0021, 0.9592], ["Zr", 0.1072, 0.975, 0.6273], ["O", 0.4477, 0.1296, 0.8327], ["O", 0.8055, 0.7157, 0.6689], ["O", 0.5625, 0.3296, 0.6645]]}, "definitions": "The barrier for holes is the channel's valence edge less the insulator's, and that for electrons is the insulator's conduction edge less the channel's. By our own rule, the glass's valence edge passes over one filled level for every 20 anions, which in oxides usually puts it 0.2 to 0.7 eV under the highest, and with nitrogen can put it further. Its conduction edge passes over up to as many empty levels that are spread over fewer than ten atoms.", "notes_on_the_results": {"caveats": ["The channel has next to no gap in this calculation, and any that the real one has would lower the barrier for electrons."]}, "run_times": ["r²SCAN and HSE06 on the channel's crystal in our DFT code (8 atoms): 55 s on 16 vCPUs (Intel Xeon).", "melt, quench and vibrations of the glass with PET-MAD, 6 runs (104 atoms): 978 to 2,252 s each on 4 vCPUs (AMD EPYC, Intel Xeon).", "r²SCAN relaxation of the glass in our DFT code, 6 runs (104 atoms): 138 to 628 s each on 16 vCPUs (AMD EPYC, Intel Xeon).", "levels of the glass in our DFT code, once with HSE06 and twice with dielectric-dependent PBE0, 6 runs (104 atoms): 210 to 450 s each on 16 vCPUs (AMD EPYC).", "melt and quench of the insulator on the channel with PET-MAD, 10 runs (234 atoms): 643 to 1,625 s each on 16 vCPUs (AMD EPYC, Intel Xeon).", "r²SCAN relaxation of the stack in our DFT code, 10 runs (234 atoms): 294 to 571 s each on 16 vCPUs (AMD EPYC, Intel Xeon)."]}